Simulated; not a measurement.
{"material": "amorphous SiO₂/largely crystalline HfO₂ with an oxide layer of 75% Dy and 25% Ce", "family": "dipole layers between amorphous silica and largely crystalline hafnia", "design": {"dopant": "Ce", "codopant": "Dy", "share": 75}, "added_cations_1e14_per_cm2": {"Ce": 1.81, "Dy": 5.44}, "method": "Learned potentials made this structure. NEP89 quenched the two films, and PET-MAD relaxed them, and then, with every mass set to 25 u, melted the middle of the stack at 5000 K, held it at 3200 K for 4.5 ps, cooled it to 1400 K in 9 ps and then to 100 K, and relaxed it. r²SCAN in our DFT code at 500 eV (PAW, Γ point, dipole correction) then relaxed it for up to 12 steps, towards 0.12 eV/Å. Atoms tagged 0 stayed where the potentials put them, and those tagged 2 moved as one body. The undoped stacks' and crystalline oxides' values were calculated beforehand in our DFT code, with the same PAW files. A threshold shift is the vacuum step of a blank, which is the same stack with a layer of HfO₂, less this stack's. The learned potential is poor for open 4f shells, so it melted Y in place of Dy, and only the DFT relaxation tells the two apart. There Dy is trivalent, with its 4f electrons held in the core, so their levels are left out of the gap.", "check_against_measurements": "This method missed its check: for six elements, differences between mean shifts were 0.32 V off, where 0.25 was allowed and predicting no change gives 0.44. That supports a large change's direction, and not its size. The other quantities are unchecked. No measured shift was compared for Ce. Measured with Dy alone, in other stacks: about −0.25 V from a 1 nm cap, of which an unknown share reached the interface (Van Elshocht et al., Journal of Vacuum Science and Technology B 27, 209, 2009).", "limits": "There is no silicon channel, gate metal or fixed charge, and the layer was put at the interface by hand. The potentials have no explicit long-range electrostatics. PET-MAD's energies favour large dipoles more than r²SCAN's do, so it probably exaggerates differences between layers. The slab's free faces can set its gap. The melt's height is fixed by an assumed volume for each oxide, which the added thickness mostly repeats.", "note": "This is one small glass. Its step scatters from glass to glass by 0.6 to 1.2 V, depending on the layer, so only the mean of many is a prediction. A state's shares are as our DFT code divides it among the atoms, and another division would give other shares.", "caution": "Some of these results are doubtful; see the notes after them.", "zero_of_the_shifts": "The blank only adds HfO₂ to HfO₂, which should shift nothing, yet its vacuum step lies 0.26 ± 0.05 V from that of the stack with no layer, for an unknown cause. So the zero of these shifts is unsure by about that much, and those from the blank were mostly more negative than the measured ones.", "threshold_shift_of_all_cells_V": {"mean": -0.515, "standard_error": 0.065, "cells": 123, "mean_from_the_stack_with_no_layer": -0.246}, "r2SCAN": {"vacuum_step_hafnia_less_silica_eV": -1.345, "slab_gap_eV": 1.193, "highest_filled_state_shares": {"O": 0.95, "Si": 0.0, "Hf": 0.04, "Dy": 0.01, "Ce": 0.0}, "lowest_empty_state_shares": {"O": 0.05, "Si": 0.0, "Hf": 0.0, "Dy": 0.0, "Ce": 0.95}, "threshold_shift_V": -0.335, "largest_force_left_eV_per_angstrom": 2.116, "dopants": {"Ce": {"effective_coordination_number": 5.5, "oxygen_bond_angstrom": 2.268, "share_of_its_oxygens_on_Si": 0.6, "share_of_its_oxygens_on_Hf": 0.5}, "Dy": {"effective_coordination_number": 5.36, "oxygen_bond_angstrom": 2.26, "share_of_its_oxygens_on_Si": 0.55, "share_of_its_oxygens_on_Hf": 0.58}}, "Si_O_Si_bridges": 37, "oxygens_on_one_Si": 23, "O_O_bonds": 0}, "structure_from_the_learned_potentials": {"cell_angstrom": [10.5, 10.5, 29.0], "elements": "O O Si O O Si O Si Si O O O Si O O O O O O O O O O Si O O O O O Si Si O Si Si O O O O Si O O O O Si Si O Si Si Si O O Si Si O Si O O O Si O O O Si O Si O O Si O O O Si O O Hf O O O Hf O Hf O O O O O O Hf O O Hf O O O O O Hf O Hf O Hf O Hf O Hf Hf O Hf Hf Hf O Hf O O Hf O O Hf O Hf O Hf O O O O O O O O Hf Hf O Hf O O O O Hf O Hf O O O Dy Dy Dy O O Dy O Dy O O Dy O O O O Ce O O Ce O O", "tags": "101110010000011110111100011001100101111000100010100000101101001000011010121221211211122112111121122211222212222121212122112212211112111222211212111111111111111111111", "positions_angstrom": [[5.715, 3.988, 14.81], [4.267, 9.809, 8.841], [3.285, 1.581, 11.723], [0.141, 4.212, 20.124], [0.29, 6.129, 14.744], [1.011, 0.326, 6.794], [6.202, 9.382, 6.921], [0.614, 1.822, 13.452], [4.406, 6.244, 7.263], [1.91, 1.123, 5.692], [3.037, 5.492, 7.653], [6.726, 3.792, 5.233], [10.164, 8.204, 6.681], [1.071, 6.478, 10.17], [1.068, 4.19, 16.435], [0.309, 8.878, 15.285], [9.014, 4.097, 11.101], [7.624, 4.59, 7.651], [1.983, 9.337, 10.526], [3.212, 2.92, 15.224], [7.644, 2.043, 11.8], [2.984, 1.197, 10.172], [8.337, 10.475, 7.911], [10.288, 6.881, 9.223], [7.386, 8.302, 8.96], [2.09, 4.161, 9.473], [7.879, 8.952, 11.415], [5.408, 3.419, 7.515], [9.9, 5.67, 8.217], [4.493, 9.369, 12.976], [7.462, 4.181, 17.5], [10.489, 1.35, 7.499], [3.357, 1.663, 6.219], [2.294, 5.398, 10.533], [8.288, 2.269, 6.58], [1.911, 4.99, 12.064], [4.336, 2.73, 12.034], [8.768, 7.312, 15.674], [7.653, 7.739, 10.439], [9.252, 4.658, 5.729], [2.946, 2.609, 7.5], [0.332, 9.541, 6.068], [3.568, 0.128, 12.453], [2.288, 4.052, 7.829], [7.985, 3.82, 6.261], [8.599, 2.178, 9.215], [7.997, 3.014, 10.5], [4.647, 9.438, 7.3], [2.759, 10.236, 9.424], [0.233, 6.815, 6.046], [1.908, 10.267, 8.018], [6.268, 4.406, 8.504], [8.918, 1.454, 7.818], [4.84, 5.424, 5.897], [10.025, 7.619, 14.615], [10.433, 8.205, 8.295], [6.47, 6.722, 10.908], [6.62, 3.754, 9.932], [7.622, 9.087, 7.575], [9.11, 6.927, 10.364], [4.16, 0.255, 6.447], [5.475, 5.844, 8.471], [1.167, 5.74, 16.079], [4.175, 7.852, 7.053], [10.364, 5.351, 6.685], [8.543, 8.26, 6.522], [1.026, 4.237, 6.827], [4.974, 6.739, 11.572], [3.786, 6.059, 10.628], [4.233, 2.712, 5.303], [10.301, 3.235, 13.444], [5.255, 3.833, 5.918], [1.601, 2.596, 18.764], [6.732, 0.795, 23.707], [6.756, 2.49, 19.674], [6.735, 4.294, 23.716], [1.481, 0.793, 23.707], [5.929, 9.719, 17.849], [2.776, 9.535, 23.338], [3.265, 9.459, 16.902], [9.556, 7.984, 17.571], [9.502, 2.542, 21.947], [8.339, 9.694, 14.697], [8.14, 4.33, 16.053], [8.654, 1.599, 14.888], [9.173, 7.794, 23.759], [6.78, 6.041, 21.755], [5.098, 5.996, 19.147], [5.612, 4.161, 20.095], [6.777, 9.544, 21.749], [1.181, 9.497, 19.624], [5.328, 1.12, 20.028], [5.378, 7.874, 20.025], [0.974, 1.324, 15.008], [6.781, 2.551, 21.753], [4.411, 7.238, 17.665], [3.688, 7.894, 15.877], [1.529, 6.039, 21.755], [2.779, 2.538, 23.341], [6.733, 7.796, 23.708], [6.667, 9.736, 15.869], [8.203, 7.713, 18.84], [8.028, 9.541, 23.333], [4.249, 9.537, 21.947], [0.115, 0.792, 22.233], [8.029, 2.54, 23.337], [0.126, 7.841, 20.067], [8.029, 6.041, 23.34], [2.777, 6.036, 23.342], [0.114, 7.791, 22.234], [3.922, 7.788, 23.765], [4.999, 2.569, 16.113], [3.927, 4.287, 23.767], [3.364, 5.099, 19.178], [5.363, 7.789, 22.237], [0.568, 6.532, 17.386], [4.251, 6.039, 21.954], [1.756, 2.419, 16.685], [1.48, 7.788, 23.71], [0.118, 4.292, 22.237], [2.948, 0.205, 19.503], [3.299, 2.124, 19.65], [9.173, 0.789, 23.758], [9.5, 9.543, 21.942], [6.488, 5.492, 17.616], [3.921, 0.783, 23.76], [1.531, 2.548, 21.754], [10.291, 1.746, 17.278], [2.673, 6.164, 15.652], [0.276, 9.568, 17.826], [9.815, 0.172, 15.957], [5.368, 4.291, 22.241], [1.953, 2.085, 12.564], [10.057, 2.44, 19.245], [3.328, 8.697, 13.952], [4.254, 2.541, 21.954], [1.527, 9.539, 21.751], [9.177, 4.29, 23.761], [5.363, 0.789, 22.235], [8.375, 9.801, 17.146], [4.159, 9.095, 18.7], [1.484, 4.291, 23.715], [0.243, 0.768, 20.173], [9.501, 6.041, 21.951], [1.39, 9.288, 12.561], [3.674, 4.197, 13.424], [7.973, 10.491, 12.735], [4.606, 8.314, 11.743], [5.703, 7.957, 15.455], [7.389, 9.558, 19.467], [3.728, 2.203, 17.677], [1.438, 5.985, 19.521], [6.383, 2.91, 17.608], [8.25, 1.21, 19.551], [10.144, 5.424, 12.301], [8.171, 5.407, 13.54], [10.418, 0.463, 12.823], [5.807, 0.963, 15.528], [5.915, 9.819, 13.536], [8.057, 3.216, 13.898], [2.594, 8.055, 19.419], [10.204, 7.764, 12.997], [6.799, 6.047, 15.059], [4.991, 5.973, 13.008], [8.36, 3.759, 18.779]]}, "structure_after_r2SCAN": {"cell_angstrom": [10.5, 10.5, 29.0], "elements": "O O Si O O Si O Si Si O O O Si O O O O O O O O O O Si O O O O O Si Si O Si Si O O O O Si O O O O Si Si O Si Si Si O O Si Si O Si O O O Si O O O Si O Si O O Si O O O Si O O Hf O O O Hf O Hf O O O O O O Hf O O Hf O O O O O Hf O Hf O Hf O Hf O Hf Hf O Hf Hf Hf O Hf O O Hf O O Hf O Hf O Hf O O O O O O O O Hf Hf O Hf O O O O Hf O Hf O O O Dy Dy Dy O O Dy O Dy O O Dy O O O O Ce O O Ce O O", "tags": "101110010000011110111100011001100101111000100010100000101101001000011010121221211211122112111121122211222212222121212122112212211112111222211212111111111111111111111", "positions_angstrom": [[5.724, 4.051, 14.533], [4.267, 9.809, 8.841], [3.396, 1.762, 11.469], [0.022, 4.369, 19.68], [0.074, 6.348, 14.4], [1.011, 0.326, 6.794], [6.202, 9.382, 6.921], [0.626, 1.792, 13.218], [4.406, 6.244, 7.263], [1.91, 1.123, 5.692], [3.037, 5.492, 7.653], [6.726, 3.792, 5.233], [10.164, 8.204, 6.681], [1.081, 6.527, 10.149], [0.972, 4.334, 15.945], [0.493, 8.974, 14.863], [9.007, 4.113, 11.078], [7.624, 4.59, 7.651], [2.088, 9.438, 10.584], [3.157, 3.016, 14.87], [7.617, 2.075, 11.747], [2.984, 1.313, 9.966], [8.337, 10.475, 7.911], [10.288, 6.881, 9.223], [7.386, 8.302, 8.96], [2.075, 4.185, 9.468], [7.816, 8.913, 11.356], [5.408, 3.419, 7.515], [9.9, 5.67, 8.217], [4.702, 9.579, 12.668], [7.377, 4.26, 17.135], [10.489, 1.35, 7.499], [3.357, 1.663, 6.219], [2.281, 5.423, 10.515], [8.288, 2.269, 6.58], [1.825, 5.046, 12.03], [4.027, 3.277, 11.612], [8.694, 7.362, 15.531], [7.637, 7.692, 10.406], [9.252, 4.658, 5.729], [2.946, 2.609, 7.5], [0.332, 9.541, 6.068], [4.412, 0.559, 12.048], [2.288, 4.052, 7.829], [7.985, 3.82, 6.261], [8.599, 2.178, 9.215], [7.997, 3.045, 10.462], [4.647, 9.438, 7.3], [2.784, 10.289, 9.403], [0.233, 6.815, 6.046], [1.908, 10.267, 8.018], [6.268, 4.406, 8.504], [8.918, 1.454, 7.818], [4.84, 5.424, 5.897], [9.784, 7.961, 14.336], [10.433, 8.205, 8.295], [6.478, 6.643, 10.854], [6.611, 3.757, 9.924], [7.622, 9.087, 7.575], [9.096, 6.885, 10.336], [4.16, 0.255, 6.447], [5.475, 5.844, 8.471], [1.026, 5.905, 15.636], [4.175, 7.852, 7.053], [10.364, 5.351, 6.685], [8.543, 8.26, 6.522], [1.026, 4.237, 6.827], [4.992, 6.854, 11.489], [3.766, 6.092, 10.669], [4.233, 2.712, 5.303], [10.362, 3.216, 13.279], [5.255, 3.833, 5.918], [1.52, 2.785, 18.375], [6.576, 0.909, 23.25], [6.652, 2.572, 19.258], [6.579, 4.409, 23.259], [1.324, 0.907, 23.25], [5.797, 9.78, 17.409], [2.62, 9.65, 22.881], [3.113, 9.513, 16.508], [9.447, 7.997, 17.489], [9.346, 2.657, 21.49], [8.609, 9.384, 14.385], [8.162, 4.374, 15.745], [8.486, 1.412, 14.614], [9.017, 7.909, 23.302], [6.624, 6.156, 21.298], [5.012, 6.1, 18.722], [5.471, 4.24, 19.642], [6.621, 9.659, 21.292], [1.102, 9.652, 19.193], [5.223, 1.19, 19.584], [5.235, 7.985, 19.591], [0.973, 1.309, 14.773], [6.625, 2.665, 21.296], [4.232, 7.293, 17.258], [3.607, 8.01, 15.447], [1.372, 6.153, 21.298], [2.623, 2.653, 22.884], [6.576, 7.91, 23.251], [6.676, 9.768, 15.534], [7.925, 7.765, 18.558], [7.872, 9.656, 22.876], [4.093, 9.652, 21.49], [-0.042, 0.907, 21.776], [7.873, 2.655, 22.88], [-0.073, 7.978, 19.475], [7.873, 6.156, 22.883], [2.621, 6.151, 22.885], [-0.042, 7.906, 21.777], [3.766, 7.903, 23.308], [4.94, 2.574, 15.724], [3.771, 4.401, 23.31], [3.288, 5.153, 18.742], [5.207, 7.903, 21.78], [0.526, 6.634, 17.015], [4.095, 6.153, 21.497], [1.69, 2.592, 16.321], [1.324, 7.903, 23.253], [-0.039, 4.406, 21.78], [2.826, 0.341, 19.032], [3.214, 2.278, 19.232], [9.017, 0.903, 23.301], [9.344, 9.657, 21.484], [6.405, 5.572, 17.198], [3.765, 0.898, 23.303], [1.375, 2.663, 21.297], [10.232, 1.868, 16.923], [2.538, 6.304, 15.131], [0.207, 9.658, 17.395], [9.892, 0.153, 15.738], [5.212, 4.405, 21.784], [2.012, 1.727, 12.404], [9.958, 2.576, 18.847], [3.409, 9.089, 13.6], [4.097, 2.656, 21.496], [1.371, 9.654, 21.294], [9.02, 4.404, 23.304], [5.206, 0.903, 21.778], [8.318, 9.832, 16.856], [4.017, 9.178, 18.281], [1.328, 4.406, 23.258], [0.123, 0.882, 19.724], [9.345, 6.156, 21.494], [1.314, 9.352, 12.554], [3.623, 4.505, 13.316], [8.11, 10.52, 12.555], [4.746, 8.448, 11.495], [5.668, 8.005, 15.243], [7.199, 9.694, 19.072], [3.66, 2.322, 17.289], [1.394, 6.072, 19.076], [6.318, 2.986, 17.187], [8.138, 1.304, 19.134], [10.115, 5.605, 12.189], [8.107, 5.459, 13.328], [10.316, 0.502, 12.61], [5.731, 0.965, 15.171], [6.137, 9.693, 13.421], [8.142, 3.236, 13.722], [2.476, 8.165, 19.081], [10.08, 7.922, 12.694], [6.772, 6.151, 14.778], [4.988, 6.267, 13.019], [8.24, 3.879, 18.441]]}, "notes_on_the_results": {"known_limit": "Where our DFT code holds a lanthanide's 4f shell in the core, it uses pslibrary's PAW files with an added f projector. That projector was set by agreement with VASP, so a repeat in VASP isn't wholly independent. "}, "run_times": ["melt and quench of 2 cells with the learned potential PET-MAD, 64 runs (165 atoms): 2,135 to 6,013 s each on 4 vCPUs (AMD EPYC, Intel Xeon).", "r²SCAN relaxation in our DFT code, 128 runs (165 atoms): 300 to 4,334 s each on 16 vCPUs (AMD EPYC, Intel Xeon).", "HSE06 single point in our DFT code, 4 runs (165 atoms): 596 to 1,143 s each on 16 vCPUs (AMD EPYC, Intel Xeon)."]}